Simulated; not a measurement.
{"formula": "Au4In", "space_group": "C2/m", "property": "surface energy and work function", "of": {"face": "(0 0 1)", "termination": "half a plane of In, with Au at 0.93 Å beneath it as cut"}, "method": {"name": "r²SCAN on a slab", "program": "dft", "known_error": "In our r²SCAN tests, work functions were 0.2 eV too low on average and up to 0.7 (37 faces of 16 crystals), and five elements' mean surface energies within 21% of measurement; compounds' are untested."}, "notes": ["The surface stress is rough: in our test on one face of a metal, it went from 0.8 to 1.9 N/m with the mesh and the thickness.", "The cut leaves half of one plane on each side, and a face that ends in a whole plane can have very different values.", "The cut breaks 30.8 Au–In (2.92 to 2.97 Å) and 20.6 Au–Au (2.91 to 2.99 Å) bonds per nm², for the two new faces together.", "The slab is bare and stoichiometric. A learned potential (PET-OMat) chose its cut and starting positions, from which r²SCAN relaxed it. A reconstruction may have been missed, and no other thickness was tried.", "The values leave out spin–orbit coupling.", "The remaining notes are on the crystal's structure and ground state.", "The crystal's structure is within 0.1 Å of space group I4/m."], "values": {"surface_energy_J_per_m2": 0.87, "work_function_eV": 4.6, "tensile_surface_stress_averaged_over_directions_N_per_m": 1.1, "outer_atoms_move_out_from_slab_middle_A": {"In": -0.2}}, "structure": {"cell": {"a": 9.349, "b": 4.163, "c": 6.594, "beta": 134.84}, "sites": [["Au", "4i", 0.1979, 0, 0.802], ["Au", "4i", 0.396, 0, 0.594], ["In", "2a", 0, 0, 0]], "relaxed_in": "r²SCAN", "starting_structure": "a calculated one from the Alexandria database", "slab": {"atoms": 30, "thickness_A": 14.0, "surface_cell": {"a": 5.12, "b": 7.79, "gamma": 77.2}}}, "ground_state": {"method": "r²SCAN", "program": "dft", "energy_above_hull_meV_per_atom": 2, "magnetic_order": "none"}, "notes_on_the_results": {"notes": ["Another cut of this face gives 0.94 J/m², as the mean of its two sides.", "The remaining notes are on the crystal's structure and ground state.", "The crystal's relaxation began in space group P-1 with 5 atoms in the primitive cell, and ended within 0.03 Å of the higher symmetry of space group C2/m."]}, "run_times": {"this_property": ["The learned potential PET-OMat, first guess at the structure, which DFT may not use (5 atoms): 6 s on 4 vCPUs (AMD EPYC).", "The learned potential PET-OMat, screening and relaxations of candidate slabs, 3 runs (at most 112 atoms): from 36 s (1 face) to 2.3 min (15 faces) on 16 vCPUs, summing to 3.6 min.", "r²SCAN relaxation in a fixed cell, 5 runs (cell with vacuum): from 49 s (15 atoms, 72 k-points, 5 steps) to 2.9 min (30 atoms, 40 k-points, 6 steps) on 16 vCPUs, summing to 7.7 min.", "r²SCAN single point, 10 runs: from 15 s (5 atoms, 2,002 k-points) to 2.0 min (30 atoms, 77 k-points, cell with vacuum) on 16 vCPUs, summing to 8.8 min.", "Together these used 5.3 vCPU-hours.", "These runs were for 5 cuts of its faces together."]}}